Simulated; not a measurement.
{"formula": "LaMn2AsN2", "space_group": "P2_1/m", "property": "altermagnetism and spin splitting", "method": {"name": "r²SCAN", "program": "dft", "known_error": "Its classing of a given order agreed with a second analysis for all 137 antiferromagnets in our tests, so it is as sure as the calculated order and structure."}, "notes": ["These values belong to the calculated collinear order, which may well not be the real one, and another order would have others.", "The remaining notes are on the crystal's structure and ground state.", "r²SCAN can give a metal moments that are too large, or that the real one lacks, and can choose the wrong order."], "caution": "The crystal's structure or ground state is in some doubt; see the notes after the results.", "structure": {"cell": {"a": 5.949, "b": 4.765, "c": 7.038, "beta": 109.92}, "sites": [["La", "2e", 0.1881, 0.25, 0.3637], ["Mn", "4f", 0.3761, 0.4999, 0.8184], ["As", "2e", 0.747, 0.25, 0.9343], ["N", "2e", 0.1418, 0.25, 0.6946], ["N", "2e", 0.597, 0.25, 0.3673]], "relaxed_in": "r²SCAN", "starting_structure": "a calculated one from the Alexandria database"}, "values": {"is_altermagnet": false, "largest_spin_moment_within_a_sphere_μB": 1.35}, "ground_state": {"method": "r²SCAN", "program": "dft", "energy_above_hull_meV_per_atom": 282, "magnetic_order": "antiferromagnetic", "kind_of_order_is_decided_in_this_method": false}, "notes_on_the_results": {"notes": ["In the calculated order, spins are parallel out to 4.76 Å, and opposed in all of the Mn–Mn pairs at 5.14 Å and in all at 5.17 Å. The real crystal's pattern can be another.", "It isn't an altermagnet, since a translation takes one spin's atoms to the other's, which makes the two spins' bands the same at every k-point. None of the orders that were searched is one.", "The remaining notes are on the crystal's structure and ground state.", "The magnetic order is undecided, since the lowest states are too close to rank with confidence.", "Against the structure on which the magnetic orders were first compared, the lowest one's relaxation shifts atoms by up to 0.06 Å.", "The ground state's bands, in r²SCAN, touch or overlap only slightly, and that functional can close a real gap."]}}